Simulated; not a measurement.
{"formula": "AgAsSe3F6", "space_group": "C2/m", "property": "electric field gradients and quadrupole couplings", "method": {"name": "r²SCAN+rVV10", "program": "dft", "known_error": "In our tests on 74 crystals, 83 quadrupole couplings of various elements lay typically 10% from the measured ones, and within 25% four times in five, though small ones can be far off."}, "notes": ["The gradients are for atoms at rest. Vzz is the tensor's principal value of largest size. A coupling is the size of eQVzz/h, for the isotope's tabulated quadrupole moment Q (Stone, IAEA, INDC(NDS)-0833, 2021). A site's number counts its element's sites in the structure's order.", "The remaining notes are on the crystal's structure and ground state.", "r²SCAN+rVV10 puts Cu's and Ag's filled d levels too high, so such a compound's gap is typically 1 to 2 eV too narrow, and can close."], "values": {"sites": {"Ag1": {"Vzz_1e21_V_per_m2": 3.79, "asymmetry": 0.56}, "Ag2": {"Vzz_1e21_V_per_m2": -8.99, "asymmetry": 0.22}, "As": {"Vzz_1e21_V_per_m2": -0.96, "asymmetry": 0.32, "Vzz_axis": "towards a neighbouring F", "isotope": "75As", "quadrupole_coupling_size_MHz": 7.25, "highest_NQR_line_MHz": 3.69}, "Se1": {"Vzz_1e21_V_per_m2": -49.7, "asymmetry": 0.25}, "Se2": {"Vzz_1e21_V_per_m2": -61.2, "asymmetry": 0.27}, "F1": {"Vzz_1e21_V_per_m2": 19.4, "asymmetry": 0.08}, "F2": {"Vzz_1e21_V_per_m2": 19.6, "asymmetry": 0.02}, "F3": {"Vzz_1e21_V_per_m2": 18.2, "asymmetry": 0.07}}}, "structure": {"cell": {"a": 9.196, "b": 15.287, "c": 5.228, "beta": 92.59}, "sites": [["Ag", "2a", 0, 0, 0], ["Ag", "2d", 0, 0.5, 0.5], ["As", "4g", 0, 0.3244, 0], ["Se", "4i", 0.2249, 0, 0.6195], ["Se", "8j", 0.1099, 0.1184, 0.3949], ["F", "8j", 0.099, 0.3278, 0.2906], ["F", "8j", 0.1123, 0.2445, 0.8837], ["F", "8j", 0.1148, 0.4066, 0.887]], "relaxed_in": "r²SCAN+rVV10", "starting_structure": "a measured one from the Crystallography Open Database"}, "ground_state": {"method": "r²SCAN+rVV10", "program": "dft", "energy_above_hull_meV_per_atom": 0, "magnetic_order": "none"}, "notes_on_the_results": {"notes": ["By Löwdin's projections, As's p orbital along the axis of Vzz holds 0.57 electrons, and the two across it 0.57 each on average. These counts move charge from anions to cations, so they compare only between sites with like neighbours, and to about 0.03 electron. In our tests an imbalance of under 0.2 electron followed the gradient poorly."]}, "run_times": {"this_property": ["r²SCAN+rVV10 single point with electric field gradients (22 atoms, 120 k-points): 13 s on 16 vCPUs (AMD EPYC).", "r²SCAN+rVV10 single point (22 atoms, 120 k-points): 18 s on 16 vCPUs (AMD EPYC).", "Together these used 8.3 vCPU-minutes."]}}